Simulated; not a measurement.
{"formula": "Cu2MnIn", "space_group": "Fm-3m", "property": "relaxed structure and ground state", "method": {"name": "r²SCAN+rVV10", "program": "dft", "in_general": "The crystal is relaxed with density functional theory in a plane-wave PAW code, using r²SCAN+rVV10, with spin. That is r²SCAN, a meta-GGA functional, with the nonlocal rVV10 term for dispersion forces. DFT starts from a learned potential's guess (PET-MAD or PET-OMat) where that lies near the starting structure, and from the starting structure too where the guess goes far. A few collinear magnetic orders are tried wherever a moment survives, and the relaxation keeps the starting symmetry unless such an order lowers it. All this is at 0 K, for perfectly ordered crystals, without zero-point energy, spin–orbit coupling or a Hubbard U.", "caveats": ["In our tests, without rVV10, r²SCAN made most magnetic metals' net moments too large, a few by over half. A weak moment can be several times too large, and even a large one may not be real."]}, "notes": ["In our tests, without rVV10, r²SCAN made most magnetic metals' net moments too large, a few by over half. A weak moment can be several times too large, and even a large one may not be real."], "structure": {"cell": {"a": 6.141}, "sites": [["Cu", "8c", 0.25, 0.25, 0.25], ["Mn", "4a", 0, 0, 0], ["In", "4b", 0.5, 0.5, 0.5]], "relaxed_in": "r²SCAN+rVV10", "starting_structure": "a measured one from the Crystallography Open Database", "before_relaxation": {"space_group": "Fm-3m", "cell": {"a": 6.187}, "sites": [["Cu", "8c", 0.25, 0.25, 0.25], ["Mn", "4a", 0, 0, 0], ["In", "4b", 0.5, 0.5, 0.5]]}}, "values": {"volume_Å3_per_atom": 14.48, "density_g_per_cm3": 8.51, "formation_energy_eV_per_atom": -0.062, "cohesive_energy_eV_per_atom": 3.66, "band_gap_eV": 0.0, "magnetic_order": "ferromagnetic", "net_spin_moment_μB_per_formula_unit": 4.0, "largest_atomic_spin_moment_μB": 3.95}, "measured": ["Measured at an unlisted temperature: a = 6.187 Å (Physica Status Solidi, Sectio A: Applied Research 3, 959, 1970; COD 1524976). The relaxed volume is 2.2% smaller."], "notes_on_the_results": {"notes": ["Relaxed Cu₂MnIn: space group Fm-3m, 4 atoms in the primitive cell, 14.48 Å³ per atom, 8.51 g/cm³", "Neighbours: Cu has 4 Mn at 2.66 Å, 4 In at 2.66 Å and 6 Cu at 3.07 Å. Mn has 8 Cu at 2.66 Å and 6 In at 3.07 Å. In has 8 Cu at 2.66 Å and 6 Mn at 3.07 Å.", "Formation energy: −0.062 eV per atom, from fcc Cu (space group Fm-3m), antiferromagnetic δ-Mn (space group Im-3m, lower in r²SCAN+rVV10 than its usual form) and fcc In (space group Fm-3m).", "Magnetism: ferromagnetic, with a net moment of 4.00 μB per formula unit (μ₀M = 0.806 T). The moments within atomic spheres, whose radii are about 0.4 of each atom's shortest bond and so grow with it, are Mn 3.95, In −0.04 μB.", "This is the lowest state found from five collinear starts. On the structure relaxed from parallel spins, rougher runs with fewer k-points give the states these energies in meV per Mn, by the share of Mn–Mn pairs that are opposed: parallel, 0; 1/3 at 4.34 Å and 1/3 at 6.14 Å, +69; 2/3 at 4.34 Å and none at 6.14 Å, +82; 2/3 at 4.34 Å and 1/3 at 6.14 Å, +150. With each relaxed and with the full k-points, the best other state lies 60 meV per Mn higher. The list leaves out further states, from +151 up.", "Band gap (r²SCAN+rVV10): none, so it is a metal. The density of states at the Fermi level, averaged over about 0.1 eV, is 0.33 per eV per atom. Its spin polarisation is 22%, in favour of the minority spin."]}, "run_times": {"this_calculation": ["r²SCAN+rVV10 single point, 6 runs (spin-polarised): from 6 s (4 atoms, 6×6×6 k-mesh) to 16 s (16 atoms, 128 k-points, light settings) on 4 vCPUs (AMD EPYC), summing to 62 s.", "r²SCAN+rVV10 single point (8 atoms, 768 k-points, spin-polarised): 10 s on 16 vCPUs (AMD EPYC).", "r²SCAN+rVV10 relaxation (4 atoms, 9×9×9 k-mesh, spin-polarised, 5 steps): 9 s on 4 vCPUs (AMD EPYC).", "r²SCAN+rVV10 relaxation, 3 runs (spin-polarised): from 6 s (4 atoms, 15×15×15 k-mesh, 4 steps) to 14 s (8 atoms, 360 k-points, 5 steps) on 16 vCPUs, summing to 33 s.", "r²SCAN+rVV10 single point with band energies (4 atoms, 15×15×15 k-mesh, bands at 132 k-points, spin-polarised): 11 s on 4 vCPUs (AMD EPYC).", "Together these used 17 vCPU-minutes."]}}